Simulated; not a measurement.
{"formula": "WMo2Cr", "space_group": "P4mm", "property": "plasma frequency and Fermi velocity", "method": {"name": "r²SCAN", "program": "The DFT code and BoltzTraP2 26.3.1", "known_error": "In our tests on 28 metals, its plasma frequencies missed the measured ones by 13% in the median and were mostly too high, most of all in the magnets Fe and FeSn, at 1.7 and 2.6 times the measured."}, "notes": ["BoltzTraP2 interpolated the bands from 5324 irreducible k-points. The sums over the Fermi surface are at 300 K, without spin–orbit coupling. The plasma frequency is Drude's, unscreened. All electrons are taken to have one mean free path λ, which isn't calculated. Correlations that make electrons heavier are left out.", "These are the figures of the magnetic order that is given, and can change much with that order.", "The remaining notes are on the crystal's structure and ground state.", "r²SCAN puts the magnetic metals Cr, Fe and Co too low in energy beside many of their compounds, so one that has been made can seem unstable, most of all where that element is among its competing phases."], "caution": "The crystal's structure or ground state is in some doubt; see the notes after the results.", "structure": {"cell": {"a": 3.088, "c": 6.168}, "sites": [["W", "1a", 0, 0, 0], ["Mo", "1a", 0, 0, 0.483], ["Mo", "1b", 0.5, 0.5, 0.7393], ["Cr", "1b", 0.5, 0.5, 0.2406]], "relaxed_in": "r²SCAN", "starting_structure": "a calculated one from the Alexandria database"}, "values": {"plasma_frequency_eV": 6.03, "rms_fermi_velocity_1e5_m_per_s": 6.67, "resistivity_times_mean_free_path_1e-16_ohm_m2": 9.73, "lowest_plasma_frequency_eV": 5.77, "highest_plasma_frequency_eV": 6.15, "resistivity_times_mean_free_path_along_best_axis_1e-16_ohm_m2": 9.48, "resistivity_times_mean_free_path_along_worst_axis_1e-16_ohm_m2": 10.3, "spin_polarisation_of_current_percent": -24}, "ground_state": {"method": "r²SCAN", "program": "dft", "energy_above_hull_meV_per_atom": 119, "magnetic_order": "ferromagnetic", "kind_of_order_is_decided_in_this_method": false}, "notes_on_the_results": {"notes": ["The plasma frequency is 6.15 eV in the ab plane and 5.77 along c, with a root mean square of 6.03.", "The resistivity times λ is 9.48 × 10⁻¹⁶ Ω m² in the ab plane and 10.3 along c, with a harmonic mean of 9.73.", "The mean plasma frequency is 3.71 eV for the majority spin and 4.75 eV for the minority spin, which add in squares. In these sums the two spins have 0.19 and 0.27 states per eV and atom, with root-mean-square velocities of 6.34 and 6.91 × 10⁵ m/s. With one relaxation time, the current's spin polarisation is 24%, in favour of the minority spin.", "The remaining notes are on the crystal's structure and ground state.", "The magnetic order is undecided, since the lowest states are too close to rank with confidence. DFT often gives a metal weak moments that the real one lacks, so this one's may not be real."]}, "run_times": {"this_property": ["r²SCAN single point with band energies, 14 runs (4 atoms, 3,584 k-points, spin-polarised): from 13 s (bands at 1,012 k-points) to 40 s (bands at 780 k-points) on 16 vCPUs, summing to 7.1 min.", "BoltzTraP2, band interpolation and Boltzmann transport, 4 runs (4 atoms, 11 bands): from 15 s (126 irreducible k-points) to 46 s (2,024 irreducible k-points) on 4 vCPUs (Intel Xeon), summing to 1.8 min.", "BoltzTraP2, band interpolation and Boltzmann transport (4 atoms, 12 bands, 5,324 irreducible k-points): 2.5 min on 32 vCPUs (AMD EPYC).", "Together these used 3.3 vCPU-hours."]}}